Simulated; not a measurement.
{"formula": "Mn2AsPO7", "space_group": "Cm", "property": "lattice thermal conductivity", "of": {"temperature_K": 300}, "method": {"name": "the phonons' Boltzmann equation with three-phonon, four-phonon and isotope scattering but none by spins, and wave-like tunnelling between branches, on forces from r²SCAN+U", "program": "The DFT code, phono3py 4.13 and FourPhonon 1.3, with our own scripts for the force constants", "known_error": "In our tests near 300 K, some in PBEsol, crystals that were too anharmonic for this method or had imaginary modes came out at 0.3 to 4 times the measured value."}, "notes": ["As and P are ordered here on sites with like surroundings, over which a real sample may mix them at random. The conductivity is the ordered model's. Scattering by disorder is left out, so the disordered alloy's may be several times lower, above all where it mixes unlike masses.", "The forces are those of the antiferromagnetic state that was calculated, at 0 K. Heat that the spins carry is left out, and so is their scattering of phonons. That scattering would lower the lattice's part, above all where the spins are disordered. In our test at 300 K, MnF₂, MnO and MnTe, and NiO and Fe₂O₃ with a U, came out at 0.7 to 1.4 times their measured conductivities, but Cr₂O₃ at 3.4 times.", "An element's sites are numbered in the order in which the structure lists them.", "Wavevectors q are in the reciprocal axes of the conventional cell. After ≡ comes the shortest equivalent one.", "The remaining notes are on the crystal's structure and ground state.", "In our tests on oxides of divalent Mn or Ni, the gap in r²SCAN with a U was mostly too narrow, by up to 1.8 eV.", "r²SCAN+U can choose the wrong magnetic order, or give one to a crystal that really has none."], "caution": "Some of these results are doubtful; see the notes after them.", "values": {"conductivity_W_per_m_K": null}, "structure": {"cell": {"a": 6.672, "b": 8.681, "c": 4.696, "beta": 102.37}, "sites": [["Mn", "4b", 0, 0.1928, 0], ["As", "2a", 0.2756, 0, 0.5939], ["P", "2a", 0.7252, 0, 0.4122], ["O", "2a", 0.131, 0, 0.2576], ["O", "2a", 0.5264, 0, 0.5435], ["O", "2a", 0.8972, 0, 0.6876], ["O", "4b", 0.2263, 0.3546, 0.2288], ["O", "4b", 0.265, 0.162, 0.7825]], "relaxed_in": "r²SCAN+U (U = 1.7 eV on Mn)", "starting_structure": "a calculated one from the Open Quantum Materials Database"}, "ground_state": {"method": "r²SCAN+U", "program": "dft", "energy_above_hull_meV_per_atom": 5, "magnetic_order": "antiferromagnetic"}, "notes_on_the_results": {"notes": ["The conductivity isn't settled, since at 300 K the calculated widths of its phonons are on average 20.9% of their frequencies, counting none as over 100%, and we trust this perturbation theory only up to 8%. Without four-phonon scattering, whose calculated rates are unsure once they are so high, the mean width would be 11.3%. The fitted force constants give no imaginary phonon.", "The solution itself came to 1.08 W/(m K), as a mean over directions. That and the figures below may be far off, and count as no values. In our tests, crystals that were too anharmonic mostly came out at 0.4 to 0.9 times their measured conductivities, but CuI at 4 times. The force constants were fitted to the forces in 70 randomly displaced supercells, with Born charges found by perturbation theory with PBEsol+U, on the crystal as relaxed in that, with a U of 3.9 eV on Mn.", "By direction, the solution came to 1.01 W/(m K) along a, 1.14 along b and 1.11 along c, and its principal values are 0.98, 1.12 and 1.14. The lowest lies 17° from the normal to b and c.", "The heat capacity is 2.43 MJ/(m³ K). In displacements as large as classical thermal motion's, the cubic forces are 14% of the harmonic ones. The strongest bonds set that figure, which says little of a loosely held atom. Over all the modes, most of which carry little heat, the phonons' widths are on average 20.9% of their frequencies, and would be 11.3% without four-phonon scattering. Four-phonon collisions make 32% of the scattering of those that carry the heat.", "Half of the heat is carried by phonons below 169 cm⁻¹, and nine tenths below 343, in a spectrum that reaches 1118 and whose widest gap runs from 637 to 819. Half is carried by free paths of over 0.63 nm, in modes that hold 6.4% of the heat capacity. Half is carried by phonons that are faster than 2.0 km/s, and half by those that live longer than 0.35 ps. These medians follow whichever modes still carry the heat, so more scattering can raise them.", "By frequency, in steps of 50 cm⁻¹ from zero, the shares of the heat are 16, 17, 11, 15, 15, 12, 4, 2, 2 and 3%, with 3% above 500. By branch, counted from the lowest at each wavevector, the first 6 carry 13, 12, 9, 4, 2 and 4%, and the other 27 together 56%.", "These are the 8 modes with the largest shares of the heat on this mesh of 770 wavevectors, each with its number of equivalent wavevectors, its frequency, speed and lifetime, and their joint share: branch 3 at q = (0, 0, 1/11), ×2, 43 cm⁻¹, 6.4 km/s, 1.7 ps, 2.7%; branch 1 at q = (1/7, 0, −1/11), ×2, 27 cm⁻¹, 3.2 km/s, 6.1 ps, 2.7%; branch 1 at q = (0, 0, 1/11), ×2, 23 cm⁻¹, 3.4 km/s, 5.7 ps, 2.6%; branch 1 at q = (0, 1/5, 0), ×2, 22 cm⁻¹, 2.9 km/s, 5.3 ps, 2.2%; branch 2 at q = (2/7, 0, −1/11), ×2, 51 cm⁻¹, 3.3 km/s, 3.0 ps, 1.0%; branch 1 at q = (0, 1/5, 1/11), ×4, 27 cm⁻¹, 2.7 km/s, 1.6 ps, 0.9%; branch 1 at q = (1/7, 1/5, −1/11), ×4, 34 cm⁻¹, 3.0 km/s, 1.3 ps, 0.8%; branch 14 at q = (0, 0, 1/11), ×2, 289 cm⁻¹, 11 km/s, 0.28 ps, 0.8%. The modes nearest Γ also stand for the longer waves that the mesh misses, so their shares, and those of the lowest frequencies, depend on the mesh. The four-phonon rates are sampled at random, so the lifetime and share of a mode that is scattered mostly that way can be far off.", "It would be 48% higher without four-phonon scattering, the same with one isotope of each element, and the same by relaxation times. Tunnelling between modes gives 69% of it, or 0.74 W/(m K), which is left out of the shares of the heat above. In grains of 100 nm, whose walls scatter every phonon, it is 1.07 W/(m K), or 99% as much. That includes 0.74 W/(m K) of tunnelling, which was calculated again with the walls' scattering added to the modes' widths. Of the heat in those grains, tunnelling aside, half is carried below 174 cm⁻¹ and nine tenths below 349, and the lowest three branches carry 33%. With tunnelling, the conductivity within such a grain is 1.00 W/(m K) along a, 1.13 along b and 1.09 along c. Tunnelling isn't calculated again for the mean values without four-phonon scattering and with one isotope of each element, but is held at 0.74 W/(m K).", "By the fitted force constants, the lowest optical mode at Γ is 61 cm⁻¹, with 83% of its kinetic energy on O (59% on O2 and 15% on O4) and 16% on Mn; and the lowest mode of the waves that double the cell, at q = (1, 0, 1/2) ≡ (0, 1, 1/2), is 25 cm⁻¹, with 75% of its kinetic energy on O (49% on O2 and 16% on O4) and 13% on Mn. Under 40 cm⁻¹ the fit can be off by tens of cm⁻¹, and can hide a weak instability. A mode can be low because its atoms are heavy, so these shares needn't show which atom is held most loosely.", "At 300 K its phonons are strongly damped. Heat then also shifts their frequencies, which is left out, and can change the value by a third or more. The widths and the four-phonon share may be too high, and the conductivity too low, since the crystal has stiff bonds, with phonons up to 1118 cm⁻¹, and where such bonds swing, as in a molecular ion, this method can overstate four-phonon scattering.", "Its harmonic spectrum, by frozen waves, leaves it unsettled whether any mode is imaginary. The lowest came out at 12i cm⁻¹ at q = (2/3, 0, 1/3)."]}, "run_times": {"this_property": ["Drawing of randomly displaced supercells: 2 s on 4 vCPUs (AMD EPYC).", "r²SCAN+U single point, 74 runs (spin-polarised): from 14 s (66 atoms, 4 k-points) to 79 s (110 atoms, 6 k-points) on 16 vCPUs (Intel Xeon), summing to 46 min.", "PBEsol+U single point (22 atoms, 40 k-points, spin-polarised): 25 s on 4 vCPUs (Intel Xeon).", "PBEsol+U single point (22 atoms, 144 k-points, spin-polarised): 27 s on 16 vCPUs (Intel Xeon).", "PBEsol+U relaxation (22 atoms, 40 k-points, spin-polarised, 7 steps): 22 s on 16 vCPUs (Intel Xeon).", "PBEsol+U single point with band energies, 3 runs (22 atoms, 144 k-points, spin-polarised): from 33 s (bands at 22 k-points) to 48 s (bands at 101 k-points) on 16 vCPUs (Intel Xeon), summing to 2.1 min.", "PBEsol+U DFPT permittivity and Born charges with their ground state (22 atoms, 63 k-points, further k-points of its own for the field's response, spin-polarised): 51 s on 16 vCPUs (Intel Xeon).", "phono3py and FourPhonon, phonon Boltzmann transport with three-phonon scattering and randomly sampled four-phonon processes, after a fit of force constants to given forces (11 atoms, 770 three-phonon q-points): 5.7 min on 16 vCPUs (AMD EPYC).", "Together these used 15 vCPU-hours."]}}